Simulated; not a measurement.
{"material": "amorphous La₃₆Si₃₄Al₃₀ oxynitride with 15% N", "nominal_atomic_percent": {"Al": 11.75, "La": 14.1, "N": 9.13, "O": 51.71, "Si": 13.32}, "how_its_cells_were_made": "The learned potential PET-MAD-S 1.6 cooled 6 melts of about 99 atoms (starting temperature 3800 to 4200 K) at 85 to 91 K/ps, with its pressure corrected to DFT's, to 45% of their starting temperature, and then to 300 K in a few ps. VASP, in r²SCAN+rVV10 without spin, then relaxed each glass's atoms and volume at 0 K. Springs kept the hot anions from pairing. So fast a quench leaves more disorder than a real glass has, and the composition may really crystallise or unmix.", "cell": "Number 4 of 6. One cell's values scatter about the glass's.", "atoms_in_the_cell": {"Al": 11, "La": 14, "N": 9, "O": 52, "Si": 14}, "structure": {"method": "A learned potential's quench, last relaxed in r²SCAN+rVV10 by our DFT code.", "cubic_cell_side_angstrom": 11.012, "positions_angstrom": {"Al": [[10.0, 2.75, 5.06], [2.36, 6.59, 6.0], [9.92, 6.96, 10.7], [6.39, 10.9, 0.57], [6.18, 10.2, 6.96], [9.94, 8.12, 2.75], [7.46, 5.12, 1.22], [4.2, 3.69, 10.59], [1.38, 3.41, 1.2], [5.74, 9.34, 9.69], [0.62, 8.54, 5.32]], "La": [[3.92, 4.5, 3.03], [5.77, 6.08, 7.65], [6.29, 2.42, 5.59], [10.15, 0.78, 10.97], [2.17, 5.68, 9.34], [7.15, 6.09, 4.18], [9.79, 5.65, 7.14], [0.73, 8.98, 8.43], [9.99, 0.32, 6.63], [1.19, 0.19, 3.25], [4.47, 7.02, 0.48], [8.23, 10.94, 3.41], [2.87, 0.74, 6.63], [3.12, 0.44, 0.08]], "N": [[5.35, 0.83, 7.29], [5.34, 0.14, 10.08], [0.28, 4.25, 8.72], [6.27, 8.95, 0.47], [4.65, 7.99, 9.22], [2.72, 4.46, 0.46], [7.05, 9.46, 8.43], [1.93, 3.0, 6.84], [4.84, 0.32, 1.95]], "O": [[8.02, 10.84, 10.62], [2.32, 5.1, 4.89], [4.67, 5.16, 9.71], [4.78, 9.11, 6.73], [2.21, 9.53, 1.63], [0.18, 1.48, 4.88], [9.85, 4.42, 4.61], [2.09, 7.71, 10.63], [7.83, 7.19, 6.44], [0.49, 1.34, 8.27], [7.7, 10.01, 5.96], [0.0, 9.08, 3.75], [10.07, 5.23, 10.96], [2.63, 7.67, 7.51], [4.64, 9.04, 3.47], [8.56, 1.71, 5.0], [5.75, 2.84, 3.28], [7.04, 4.12, 10.93], [9.71, 10.37, 8.77], [4.86, 2.76, 0.91], [8.78, 8.45, 10.29], [6.65, 2.5, 8.87], [10.04, 6.46, 3.11], [9.07, 2.98, 9.76], [2.93, 10.07, 8.48], [10.89, 7.92, 1.02], [6.67, 4.73, 5.87], [4.85, 6.68, 4.72], [8.42, 8.29, 4.18], [8.55, 4.49, 2.43], [6.0, 0.17, 4.36], [7.79, 4.94, 8.52], [3.36, 0.21, 4.34], [8.65, 9.02, 1.85], [0.34, 4.11, 2.45], [0.6, 6.92, 6.18], [4.06, 3.23, 5.32], [3.36, 5.33, 7.06], [10.67, 7.0, 9.08], [3.44, 6.84, 2.57], [7.13, 1.24, 1.57], [9.95, 8.82, 6.31], [1.97, 1.78, 1.62], [8.14, 6.72, 0.73], [2.5, 7.95, 4.81], [0.21, 2.88, 11.01], [4.05, 2.32, 9.38], [10.1, 0.47, 2.15], [1.1, 10.05, 6.19], [0.8, 10.03, 10.62], [5.98, 5.64, 2.04], [10.12, 3.02, 6.82]], "Si": [[2.89, 4.07, 6.05], [3.85, 7.69, 3.89], [5.65, 1.87, 2.0], [8.44, 8.55, 5.79], [7.59, 3.67, 9.5], [5.38, 1.4, 8.89], [4.68, 10.69, 3.55], [0.53, 2.88, 7.71], [10.05, 4.86, 3.03], [1.27, 8.75, 0.58], [7.8, 8.33, 0.67], [3.79, 8.74, 7.99], [10.4, 3.93, 10.1], [8.34, 9.81, 9.37]]}}, "density": {"method": "The volume that VASP's r²SCAN+rVV10 gave after the learned potential's quench.", "known_error": "It was 4% from the measured density (root mean square) in 45 oxide glasses and dense films.", "g_per_cm3": 4.47}, "thermal_conductivity": {"method": "Calculated by the harmonic theory of Allen and Feldman, in r²SCAN+rVV10 without spin, by our plane-wave PAW DFT code. That relaxed the cell's atoms again at its volume, to 0.003 eV/Å, and found its force constants by perturbation theory, at 500 eV and Γ. They were interpolated to 4×4×4 wavevectors, with the long-ranged forces of the Born charges. A mode's diffusivity sums its couplings to the others by the heat flux, and we gave that sum's delta function a Gaussian's standard deviation of 1.3 meV, which is four spacings of the lower half of the modes. The modes have Bose–Einstein statistics, and the structure is frozen at every temperature. Anharmonicity, the long free paths of sound waves, any electrons' heat and a film's interfaces are left out.", "known_error": "It usually reads low, and it failed its check on films. For about 55 bulk oxide glasses at room temperature, it gave a median 0.8 of the measured value, and 0.65 to 1.1 for eight in ten. About a quarter of those were measured as diffusivities, which we multiplied by our own heat capacities. For 19 oxide and nitride films the median was 0.8 too, but that range was 0.5 to 1.6, and it predicted the changes between one laboratory's films no better than assuming none. In–Zn and In–Ga–Zn oxides read 0.45 to 0.75, and no oxide of Hf or Zr could be checked. Other temperatures are nearly unchecked, and the cold values can be much lower still, as Si₃N₄'s was at 100 K.", "at_300_k_w_per_m_k": 0.79, "along_x_y_and_z_at_300_k_w_per_m_k": [0.777, 0.825, 0.767], "by_temperature_w_per_m_k": {"100 K": 0.402, "150 K": 0.555, "200 K": 0.661, "250 K": 0.736, "300 K": 0.79, "400 K": 0.858, "500 K": 0.898, "600 K": 0.923}}, "dielectric_response": {"method": "Perturbation theory in r²SCAN+rVV10 by our DFT code, on a shifted 2×2×2 mesh, with the ions' part from the harmonic modes at Γ. One soft mode can dominate that part in a cell.", "known_error": "These weren't themselves checked against measurements. In 356 oxide cells both constants were a median 2% above those of a method in VASP, whose static constant erred by about 25% against measured oxides. That one was 1.6 to 1.8 times too high for five of nine films with much La or Zr, and only 0.4 to 0.6 of the four highest measured constants, those of Nb₂O₅, SrTa₂O₆, LaLuO₃ and a bismuth borate.", "electronic_dielectric_constant": 3.5, "static_dielectric_constant": 15.3, "mean_born_charges_e": {"Al": 2.77, "La": 4.02, "N": -2.43, "O": -2.1, "Si": 3.15}}, "run_times": ["r²SCAN+rVV10 relaxation, perturbation theory with a field and Allen–Feldman sums in our DFT code (100 atoms): 564 s on 16 vCPUs (AMD EPYC)."]}